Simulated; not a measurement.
{"what": "The passage of one H atom through graphene with a trivacancy.", "series": ["Non-metal atoms through graphene with a trivacancy (the atom changes)", "H atoms through openings in graphene (the opening changes)"], "method": "Plane-wave PAW DFT in VASP 6.6.1, with Gaussian smearing of 0.05 eV, and a correction of the energy for the cell's dipole. Structures, and every value that names no other method, are from r²SCAN+rVV10 on a shifted 2×2 k-mesh, at its own lattice constant. Structures, paths and vibrations are on quicker settings (450 eV, coarser grids and softer datasets), and the values under energies are single points at 500 eV. At each minimum and top the next lower total moment was tried too. So was the next higher, if the free guest and the empty sheet have that much, if moments were opposed, or if the gap for turning a spin was under 1.2 eV. Where a low-lying state had two or more unpaired electrons on separate atoms, one start with those opposed was tried as well. The values of HSE06+D3(BJ), rev-vdW-DF2, RPBE+D3(0) are single points at those structures, from r²SCAN+rVV10's lowest spin state and any of another total within 0.4 eV, and not their own minima or saddles. D3 is added by the library dftd3, with no three-body term. Each value under energies includes the change that r²SCAN+rVV10 gave on a shifted 4×4 k-mesh. The periodic cell is neutral, with one guest, and the sheet free-standing, with no substrate or field. Spin is collinear, with no spin–orbit coupling. Energies are static, with no zero-point or thermal terms, except where they say so.", "search": "The learned potential PET-MAD-S 1.6 proposed the structures: it dropped the atom on up to ten spots of each face (or of one, where they're alike) and put it at 16 random places in the sheet, all within 2.9 Å of the defect's middle. The minima and tops given here were then relaxed in r²SCAN+rVV10, with every atom free and the cell fixed, by our own optimiser. A hop's images were roughly relaxed across it, each with a spring to its proposed place, and its saddle was then converged with no spring. A saddle's order was tested only in the guest's own vibrations. The atom was also dropped into the widest channel in r²SCAN+rVV10 itself, and straight over the potential's best landing if that lay within the sheet and no other drop had reached it. The path is the lowest over all those hops, which may be joined through copies by symmetry. Hops that looked far lower than the highest weren't climbed. No path was tried on which the atom stays behind in place of one of the sheet's, or carries one away, so a lower route may exist.", "lab_check": "This kind missed its only measured barrier: r²SCAN+rVV10 gives 4.2 eV for H through flat graphene, four times the 1.0 eV that one lab infers for it (Sun et al., arXiv:1912.09220), perhaps of another process. H's binding to graphene is within 3% of a value inferred from its lifetime on graphite, and Si's bond in graphene's vacancy within 4% of its imaged length. Six of seven observed sites or moments are right. The exception is H on h-BN, which is seen on B in a thin film, and here rests unbonded. Nothing is checked for the chalcogenides, or for a barrier at a defect.", "known_errors": "The search can miss a lower path or minimum. Two random cases that were searched again, harder and from another seed, gave the same within 1 meV, which is too few to say how often. The cell's size is still untested for atoms. The other functionals are at the main one's lattice constant, so part of their spread is strain. In graphene and h-BN, RPBE gains about 0.8 eV for each Å by which the sheet's bonds lengthen in all, which can be most of a low barrier, and rev-vdW-DF2 a third of that. ", "definitions": "A minimum counts if the guest has pulled none of the sheet's atoms from its place and lies within 3.7 Å of the defect's axis, or else only where no other was found. A landing is the lowest such one that an atom dropped from that side relaxed into, which can lie within the sheet, or any lower one on the paths at over 0.5 Å from the middle on that side, if the way from there has the same top. A barrier is the path's top over that landing, so it leaves out the energy to get away again afterwards. The binding energy is the free atom's and the empty sheet's, less that of the deepest minimum that counts, which needn't lie on the path. A height is over the sheet's middle plane, as that lies about the atom. ", "empty_sheet": {"cell": "C69", "lattice_constant_A": 2.456, "faces_are_alike": true, "widest_straight_channel_radius_to_the_nuclei_A": 1.9, "buckling_A": 0.0, "cell_moment_muB": {"r²SCAN+rVV10": 1.0, "HSE06+D3(BJ)": 1.0, "rev-vdW-DF2": 1.0, "RPBE+D3(0)": 1.0}, "about": "It was relaxed from the lowest form that an earlier search, in our DFT code, had found from starts near the plain cut. One whose atoms have hopped to other sites could be lower.", "largest_move_as_the_opening_relaxed_A": 0.47}, "free_atom_moment_muB": {"r²SCAN+rVV10": 1.0, "HSE06+D3(BJ)": 1.0, "rev-vdW-DF2": 1.0, "RPBE+D3(0)": 1.0}, "outcome": "From above the atom relaxes as far as it does from below, so no barrier was found on the way in. What holds it back is the depth of its minimum. In r²SCAN+rVV10 the opening holds the atom 4.1 eV more tightly than the perfect sheet's face does, so getting away costs more than passing.", "energies": {"barrier_from_above_eV": {"r²SCAN+rVV10": 0.0}, "binding_energy_eV": {"r²SCAN+rVV10": 4.92, "HSE06+D3(BJ)": 4.99, "rev-vdW-DF2": 5.08, "RPBE+D3(0)": 4.89}, "deepest_minimum_over_half_a_molecule_of_H₂_eV": {"r²SCAN+rVV10": -2.59, "HSE06+D3(BJ)": -2.73, "rev-vdW-DF2": -2.65, "RPBE+D3(0)": -2.61}, "deepest_minimum_over_an_adatom_on_the_perfect_sheet_eV": {"r²SCAN+rVV10": -4.07, "HSE06+D3(BJ)": -4.22, "rev-vdW-DF2": -4.13, "RPBE+D3(0)": -4.06}}, "agreement": {"binding_energy": "The 4 functionals span 0.19 eV (4% of r²SCAN+rVV10's value), and agree on the sign."}, "landing_from_above": {"height_A": 0.01, "nearest_neighbours_A": {"C": [1.08]}, "moment_in_the_guest's_paw_sphere_muB": 0.0, "guest_bader_charge_e": 0.04, "largest_move_of_a_sheet_atom_A": 0.06, "cell_moment_muB": 0}, "held_in_the_widest_channel": {"about": "In r²SCAN+rVV10 on the quicker settings, with the atom held at the height at which that is narrowest, and all else roughly relaxed on a spring. It needn't be a minimum or a saddle.", "over_the_free_atom_eV": -4.01}, "structures": {"about": "Cartesian positions in Å, from r²SCAN+rVV10, of the guest and then of 24 of the sheet's atoms about its way.", "cell": [[14.737, 0.0, 0.0], [-7.368, 12.762, 0.0], [0.0, 0.0, 14.0]], "empty": ["C -1.23 2.19 0.00", "C 0.00 1.60 0.00", "C -2.46 4.36 0.00", "C -1.24 3.63 0.00", "C 1.39 -1.62 0.00", "C 2.46 -2.60 0.00", "C 2.37 -0.11 0.00", "C 3.69 -0.62 0.00", "C 1.23 2.19 0.00", "C 2.40 1.37 0.00", "C 0.00 4.33 0.00", "C 1.24 3.63 0.00", "C 3.74 -2.02 0.00", "C 3.64 2.16 0.00", "C 2.46 4.36 0.00", "C -3.69 -0.61 0.00", "C -3.74 -2.02 0.00", "C -2.46 -2.60 0.00", "C -2.38 -0.10 0.00", "C -3.65 2.17 0.00", "C -2.40 1.37 0.00", "C 0.00 -3.87 0.00", "C -1.39 -1.64 0.00", "C 0.00 -2.22 0.00"], "landing_from_above": ["H 0.00 0.46 0.01", "C -1.21 2.20 0.00", "C 0.00 1.54 0.00", "C -2.46 4.36 0.00", "C -1.23 3.63 0.00", "C 1.39 -1.63 0.00", "C 2.47 -2.60 0.00", "C 2.38 -0.10 0.00", "C 3.69 -0.61 0.00", "C 1.21 2.20 0.00", "C 2.39 1.38 0.00", "C 0.00 4.34 0.00", "C 1.23 3.63 0.00", "C 3.74 -2.02 0.00", "C 3.64 2.17 0.00", "C 2.46 4.36 0.00", "C -3.69 -0.61 0.00", "C -3.74 -2.01 0.00", "C -2.46 -2.60 0.00", "C -2.39 -0.09 0.00", "C -3.64 2.17 0.00", "C -2.40 1.38 0.00", "C 0.00 -3.87 0.00", "C -1.39 -1.65 0.00", "C 0.00 -2.23 0.00"]}, "run_times": ["r²SCAN+rVV10 relaxations of the perfect sheet's unit in VASP, at eight lattice constants (2 atoms): 292 s on 8 vCPUs (AMD EPYC).", "r²SCAN+rVV10 relaxation in VASP, with any trials of other spin states, 5 runs (69 to 70 atoms): 3,184 to 16,780 s each on 16 vCPUs (AMD EPYC, Intel Xeon).", "a search for resting places and paths, by the learned potential PET-MAD-S 1.6 (70 atoms): 87 s on 8 vCPUs (Intel Xeon).", "r²SCAN+rVV10 relaxation of one image across its path, in VASP (70 atoms): 2,348 s on 16 vCPUs (AMD EPYC).", "single points in VASP, with any trials of other spin states, by r²SCAN+rVV10, rev-vdW-DF2, RPBE+D3(0), 2 runs (69 to 70 atoms): 4,086 to 7,873 s each on 16 vCPUs (AMD EPYC).", "single points in VASP, with any trials of other spin states, by r²SCAN+rVV10, HSE06+D3(BJ), 2 runs (69 to 70 atoms): 3,817 to 7,857 s each on 32 vCPUs (AMD EPYC, Intel Xeon).", "single points in VASP, with any trials of other spin states, by r²SCAN+rVV10, rev-vdW-DF2, RPBE+D3(0), 2 runs (1 to 2 atoms): 145 to 283 s each on 8 vCPUs (AMD EPYC, Intel Xeon).", "single points in VASP, with any trials of other spin states, by r²SCAN+rVV10, HSE06+D3(BJ), 2 runs (1 to 2 atoms): 103 to 165 s each on 8 vCPUs (AMD EPYC, Intel Xeon).", "single points in VASP, with any trials of other spin states, by r²SCAN+rVV10 (1 atoms): 94 s on 8 vCPUs (AMD EPYC).", "r²SCAN+rVV10 relaxation in VASP, with any trials of other spin states (2 atoms): 126 s on 8 vCPUs (AMD EPYC)."]}